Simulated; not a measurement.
{"formula": "VRh2Cu", "space_group": "P4/mmm", "property": "magnetic ground state among collinear orders", "method": {"name": "r²SCAN", "program": "dft", "known_error": "On metals of V to Ni other than oxides and halides in our tests, it told rightly whether a magnet has a net moment or is an antiferromagnet in 82 of 96, made strong magnets' net moments 14% too large on average, and gave moments to 13 of 22 that have no magnetic order. Its competing phases and elements may have used any of our builds. Put on one zero, their energies agreed within 0.13 meV per atom in nine of ten, but about one magnetic run in fifty ended in another state."}, "notes": ["The moments are spins alone, and a site's is that within a sphere whose radius is about 0.4 of its atom's shortest bond.", "The polarisation is averaged over about 0.1 eV.", "Moments that are too large can reverse the polarisation's sign, as they do in iron.", "In our tests r²SCAN made most magnetic metals' net moments too large, a few by over half. A weak moment can be several times too large, and even a large one may not be real."], "caution": "Some of these results are doubtful; see the notes after them.", "structure": {"cell": {"a": 3.888, "c": 3.43}, "sites": [["V", "1a", 0, 0, 0], ["Rh", "2e", 0, 0.5, 0.5], ["Cu", "1c", 0.5, 0.5, 0]], "relaxed_in": "r²SCAN", "starting_structure": "a calculated one from the Alexandria database"}, "values": {"magnetic_order": "ferromagnetic", "kind_of_order_is_decided_in_this_method": false, "net_moment_μB_per_formula_unit": 0.28, "magnetisation_T": 0.062, "site_moments_μB": {"V": 0.48, "Rh": -0.11}, "spin_polarisation_at_fermi_level_percent": 55, "list_of_orders": [{"order": "spins opposed in all of the V–V pairs at 3.43 Å (0.6 μB on V)", "energy_meV_per_magnetic_atom": -1.1}, {"order": "parallel spins", "energy_meV_per_magnetic_atom": 0}, {"order": "no moments", "energy_meV_per_magnetic_atom": 9.8}]}, "ground_state": {"method": "r²SCAN", "program": "dft", "energy_above_hull_meV_per_atom": 51}, "notes_on_the_results": {"notes": ["By their coarse meshes of k-points, the list's energies can be several meV off.", "The crystal lies 51 meV per atom above another structure of this formula, one from Alexandria in space group Pmmn.", "The magnetic order is undecided, since the lowest states are too close to rank with confidence. The values are for one of them. DFT often gives a metal weak moments that the real one lacks, so this one's may not be real.", "This is the lowest state found from ten collinear starts. The list's distances and energies, per V, are from rougher runs with fewer k-points, on the structure relaxed from parallel spins. With the two compared states relaxed and with the full k-points, the best other state lies 0.5 meV per V higher."]}}